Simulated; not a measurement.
{"formula": "MgCdO2", "space_group": "Cm", "property": "electric field gradients and quadrupole couplings", "method": {"name": "r²SCAN", "program": "dft", "known_error": "In our tests on 74 crystals, 83 quadrupole couplings of various elements lay typically 10% from the measured ones, and within 25% four times in five, though small ones can be far off."}, "notes": ["The gradients are for atoms at rest. Vzz is the tensor's principal value of largest size. A coupling is the size of eQVzz/h, for the isotope's tabulated quadrupole moment Q (Stone, IAEA, INDC(NDS)-0833, 2021). A site's number counts its element's sites in the structure's order.", "The remaining notes are on the crystal's structure and ground state.", "The gap of an oxide of Zn, Cd, In or tetravalent Sn in r²SCAN is often half the real one."], "caution": "Some of these results are doubtful; see the notes after them.", "values": {"sites": {"Mg1": {"Vzz_1e21_V_per_m2": 0.63, "asymmetry": 0.01, "Vzz_axis": "at 50° to its shortest bond (to O)", "isotope": "25Mg", "quadrupole_coupling_size_MHz": 3.04, "highest_NQR_line_MHz": 0.913}, "Mg2": {"Vzz_1e21_V_per_m2": 0.5, "asymmetry": 0.32, "Vzz_axis": "at 51° to its shortest bond (to O)", "isotope": "25Mg", "quadrupole_coupling_size_MHz": 2.39, "highest_NQR_line_MHz": 0.702}, "Cd1": {"Vzz_1e21_V_per_m2": -5.46, "asymmetry": 0.08}, "Cd2": {"Vzz_1e21_V_per_m2": -3.7, "asymmetry": 0.48}, "O1": {"Vzz_1e21_V_per_m2": -3.48, "asymmetry": 0.09, "isotope": "17O", "quadrupole_coupling_size_MHz": 2.15, "highest_NQR_line_MHz": 0.645}, "O2": {"Vzz_1e21_V_per_m2": -2.45, "asymmetry": 0.97, "isotope": "17O", "quadrupole_coupling_size_MHz": 1.52, "highest_NQR_line_MHz": 0.403}, "O3": {"Vzz_1e21_V_per_m2": -3.15, "asymmetry": 0.58, "isotope": "17O", "quadrupole_coupling_size_MHz": 1.95, "highest_NQR_line_MHz": 0.553}, "O4": {"Vzz_1e21_V_per_m2": 4.14, "asymmetry": 0.28, "isotope": "17O", "quadrupole_coupling_size_MHz": 2.56, "highest_NQR_line_MHz": 0.758}}}, "structure": {"cell": {"a": 11.229, "b": 3.363, "c": 5.952, "beta": 99.67}, "sites": [["Mg", "2a", 0, 0, 0], ["Mg", "2a", 0.2581, 0, 0.7583], ["Cd", "2a", 0.5074, 0, 0.5137], ["Cd", "2a", 0.7488, 0, 0.2342], ["O", "2a", 0.0811, 0, 0.7308], ["O", "2a", 0.3088, 0, 0.4593], ["O", "2a", 0.549, 0, 0.1668], ["O", "2a", 0.8222, 0, 0.9148]], "relaxed_in": "r²SCAN", "starting_structure": "a calculated one from the Alexandria database"}, "ground_state": {"method": "r²SCAN", "program": "dft", "energy_above_hull_meV_per_atom": 121, "magnetic_order": "none"}, "notes_on_the_results": {"notes": ["Where the asymmetry is near 1, Vzz's sign and axis say little.", "The remaining notes are on the crystal's structure and ground state.", "Another structure of this formula, one from OQMD in space group R-3m, lies 62 meV per atom below the crystal."]}, "run_times": {"this_property": ["r²SCAN single point with electric field gradients (8 atoms, 384 k-points): 21 s on 4 vCPUs (AMD EPYC)."]}}